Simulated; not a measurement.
{"formula": "CaCo2GeP", "space_group": "I4mm", "property": "altermagnetism and spin splitting", "method": {"name": "r²SCAN", "program": "dft", "known_error": "Its classing of a given order agreed with a second analysis for all 137 antiferromagnets in our tests, so it is as sure as the calculated order and structure."}, "notes": ["In the calculated order, spins are opposed in half of the Co–Co pairs at 2.74 Å and in all at 3.88 Å. The real crystal's pattern can be another.", "The remaining notes are on the crystal's structure and ground state.", "r²SCAN can give a metal moments that are too large, or that the real one lacks, and can choose the wrong order."], "caution": "The crystal's structure or ground state is in some doubt; see the notes after the results.", "structure": {"cell": {"a": 3.881, "c": 9.962}, "sites": [["Ca", "2a", 0, 0, 0], ["Co", "4b", 0, 0.5, 0.2387], ["Ge", "2a", 0, 0, 0.3671], ["P", "2a", 0, 0, 0.6337]], "relaxed_in": "r²SCAN", "starting_structure": "a calculated one from the Open Quantum Materials Database"}, "values": {"is_altermagnet": false, "largest_spin_moment_within_a_sphere_μB": 0.64}, "ground_state": {"method": "r²SCAN", "program": "dft", "energy_above_hull_meV_per_atom": 0, "magnetic_order": "antiferromagnetic", "kind_of_order_is_decided_in_this_method": false}, "notes_on_the_results": {"notes": ["It isn't an altermagnet, since a translation takes one spin's atoms to the other's, which makes the two spins' bands the same at every k-point. None of the orders that were searched is one.", "The remaining notes are on the crystal's structure and ground state.", "The magnetic order is undecided, since the lowest states are too close to rank with confidence.", "In its magnetic order, a distortion strains the crystal by up to 1.2%, which is averaged out in the structure that is given."]}}